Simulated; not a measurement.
{"material": "amorphous TiO₂ on monolayer MoSe₂", "family": "amorphous insulators on monolayer channels", "design": {"channel": "MoSe2", "host": "Ti", "guest": null, "share": 0.5, "nitrogen": 0}, "what": "one periodic stack of amorphous TiO₂ and monolayer MoSe₂, with two interfaces", "formula": "Mo12Ti41H8O86Se24", "method": "A stack is periodic, with one perfect trigonal prismatic sheet of 12 formula units between the two faces of a film of the insulator. The film was melted and quenched alone by the learned potential PET-MAD, with every mass set to 25 u, and four hydrogens on each face, which extra anions balance (two H₂O in an oxide). Restraints kept it within 21 Å, the anions apart, and each hydrogen on an anion near its face. That potential, with D3's dispersion, laid the sheet on the film and set the stack's height. Then r²SCAN+rVV10 relaxed its atoms for up to about eight steps at Γ, and r²SCAN at one other k-point lined up the sheet and the film's middle by the potentials at their atoms. The insulator's edges are medians over 6 cells of the glass alone, which PET-MAD quenched and r²SCAN relaxed. They are from PBE0 with 1/ε∞ of exact exchange, in one snapshot of PET-MAD's zero-point and 300 K vibrations. The sheet is cut from the 2H crystal, as r²SCAN+rVV10 relaxes that. Its edges are the free sheet's in HSE06, each moved as spin–orbit coupling moves r²SCAN's. The code is our DFT code, but for the crystal, the spin–orbit shifts and the glass's ε∞, which are VASP's.", "check_against_measurements": {"summary": "This method failed its check, against 20 barriers for holes by photoemission on MoS₂ and WS₂ of one or more layers. A change of insulator was 1.31 eV off (root mean square), where 0.5 was allowed and predicting no change gives 1.28. The values were 1.0 eV off, and the worst, one each of TiO₂ and ZnO, 2.5 eV. Three changes of channel on silica were 0.95 eV off, against 0.57. Six conduction edges by internal photoemission were from 0.4 eV too low to 1.4 eV too high. These figures are from before hydrogen was tethered to the anions in the melt. The channel's gap, which the barrier for electrons subtracts, is unchecked, as are the density, the permittivity and the bonds.", "properties": {}}, "caveats": ["The barriers rest on the dipoles of the film's faces, which the potential and the assumed amount of hydrogen set, and the standard errors leave that out. The potential feels no long-range field, and nothing keeps a film unpolarised. So a stack's barriers are for the film's middle, between faces whose own can differ by 2 eV. An insulator that is grown on a sheet may meet it quite differently, and its screening of the sheet's gap isn't included.", "A stack has a gap if r²SCAN gives it over 0.3 eV at its one k-point. The others are averaged in, and the mean is unsound if they are the majority.", "By our own rule, a cell is partly crystallised if its cations' strongest Bragg peak is over half a perfect crystal's. Glassy ones have 0.15 to 0.4 of it, and some lie between.", "The hybrid's gaps of these glasses can miss those of real films by about 2 eV either way. Silica's is 9.9 eV against a measured 8.9 (Afanas'ev and Stesmans, 2000).", "The quick quench leaves defects in some films, such as molecules of water, or silicon with under four anions."], "this_stack": {"electron_barrier_ev": 0.012, "hole_barrier_ev": 2.849, "r2scan_gap_at_one_k_point_ev": 1.289}, "mean_of_all_stacks": {"electron_barrier_ev": -0.024, "hole_barrier_ev": 2.886, "percent_with_a_gap": 100.0}, "partly_crystallised": false, "strongest_bragg_peak_of_the_cations": 0.37, "closest_pair_across_without_hydrogen": {"atoms": "Se–O", "angstrom": 2.94}, "hydrogens_on_no_anion": 0, "quench_ps": 14.4, "structure_from_learned_potential": {"lattice_angstrom": [[11.46, 0.0, 0.0], [-5.73, 9.924, 0.0], [0.0, 0.0, 24.018]], "sites_fractional": [["Mo", 0.1504, 0.6735, 0.0704], ["Se", 0.8164, 0.3406, 0.0005], ["Se", 0.816, 0.3396, 0.1382], ["Mo", 0.3168, 0.0064, 0.0699], ["Se", 0.9843, 0.6731, 0.0009], ["Se", 0.9833, 0.673, 0.1391], ["Mo", 0.1497, 0.1728, 0.0701], ["Se", 0.8177, 0.8403, 0.0014], ["Se", 0.8187, 0.8404, 0.1375], ["Mo", 0.3161, 0.5048, 0.071], ["Se", 0.9838, 0.1735, 0.0005], ["Se", 0.9827, 0.1735, 0.1389], ["Mo", 0.4833, 0.8409, 0.07], ["Se", 0.1513, 0.5068, 0.0016], ["Se", 0.1491, 0.5056, 0.1391], ["Mo", 0.4832, 0.3395, 0.0703], ["Se", 0.1507, 0.0068, 0.001], ["Se", 0.1505, 0.0064, 0.1388], ["Mo", 0.6506, 0.6723, 0.0702], ["Se", 0.3165, 0.3395, 0.0014], ["Se", 0.3164, 0.3386, 0.1396], ["Mo", 0.817, 0.0079, 0.0694], ["Se", 0.4817, 0.6714, 0.0029], ["Se", 0.4846, 0.6738, 0.1384], ["Mo", 0.649, 0.1737, 0.0687], ["Se", 0.3167, 0.8398, 0.0011], ["Se", 0.3171, 0.8402, 0.1393], ["Mo", 0.8164, 0.507, 0.0699], ["Se", 0.4818, 0.1731, 0.0005], ["Se", 0.4839, 0.173, 0.1386], ["Mo", 0.9852, 0.84, 0.0697], ["Se", 0.6488, 0.5058, 0.0014], ["Se", 0.6503, 0.5064, 0.1394], ["Mo", 0.9833, 0.3395, 0.0696], ["Se", 0.6494, 0.006, 0.0002], ["Se", 0.6503, 0.0097, 0.1372], ["O", 0.5776, 0.6109, 0.2749], ["O", 0.7189, 0.2582, 0.383], ["O", 0.6186, 0.6301, 0.593], ["Ti", 0.0795, 0.3117, 0.6251], ["O", 0.9731, 0.2254, 0.6931], ["Ti", 0.4617, 0.8557, 0.7432], ["O", 0.8499, 0.9695, 0.747], ["O", 0.6667, 0.0852, 0.5432], ["O", 0.719, 0.7303, 0.3914], ["Ti", 0.4789, 0.4664, 0.7463], ["O", 0.2492, 0.6521, 0.3692], ["O", 0.1352, 0.6928, 0.8409], ["O", 0.9354, 0.2246, 0.4928], ["O", 0.7446, 0.4471, 0.5863], ["O", 0.5453, 0.5378, 0.814], ["O", 0.3567, 0.6296, 0.6458], ["Ti", 0.5356, 0.7379, 0.2765], ["O", 0.4804, 0.3509, 0.4199], ["Ti", 0.8368, 0.6557, 0.3647], ["Ti", 0.8881, 0.0167, 0.6755], ["Ti", 0.3407, 0.9919, 0.4548], ["Ti", 0.9972, 0.4132, 0.5128], ["Ti", 0.5739, 0.7292, 0.6479], ["O", 0.4518, 0.584, 0.4091], ["Ti", 0.7756, 0.7753, 0.5607], ["O", 0.1183, 0.0765, 0.7944], ["O", 0.3227, 0.1202, 0.6535], ["Ti", 0.7422, 0.6572, 0.8398], ["O", 0.0873, 0.4556, 0.7694], ["O", 0.7806, 0.8509, 0.6366], ["Ti", 0.1425, 0.7015, 0.4196], ["Ti", 0.0967, 0.9792, 0.3979], ["O", 0.1509, 0.9461, 0.5944], ["O", 0.1414, 0.4281, 0.5594], ["O", 0.56, 0.624, 0.702], ["Ti", 0.133, 0.2849, 0.37], ["O", 0.5703, 0.1952, 0.7359], ["O", 0.0677, 0.0518, 0.6806], ["O", 0.3987, 0.9713, 0.5277], ["O", 0.8004, 0.189, 0.7794], ["O", 0.9083, 0.0971, 0.86], ["Ti", 0.3356, 0.2852, 0.4694], ["O", 0.4296, 0.9521, 0.6734], ["O", 0.5937, 0.8835, 0.6907], ["Ti", 0.593, 0.0084, 0.6267], ["O", 0.5877, 0.1818, 0.6227], ["O", 0.9505, 0.9239, 0.4424], ["O", 0.2047, 0.9336, 0.7255], ["O", 0.9908, 0.6412, 0.384], ["O", 0.7755, 0.0729, 0.632], ["O", 0.9076, 0.7393, 0.5624], ["Ti", 0.2624, 0.9265, 0.6562], ["O", 0.8066, 0.9414, 0.5262], ["Ti", 0.185, 0.1323, 0.6029], ["O", 0.5688, 0.8282, 0.4631], ["O", 0.0283, 0.5732, 0.5643], ["O", 0.3554, 0.6647, 0.2563], ["O", 0.2013, 0.8923, 0.3951], ["Ti", 0.5057, 0.2528, 0.6772], ["O", 0.2848, 0.5447, 0.8612], ["O", 0.8726, 0.8338, 0.8503], ["O", 0.2485, 0.0957, 0.4504], ["O", 0.8502, 0.4469, 0.7867], ["O", 0.719, 0.5088, 0.419], ["O", 0.3272, 0.6846, 0.5338], ["O", 0.9751, 0.2814, 0.3795], ["Ti", 0.4633, 0.857, 0.516], ["O", 0.2697, 0.2117, 0.5435], ["Ti", 0.6864, 0.2626, 0.5532], ["O", 0.3211, 0.4709, 0.7424], ["O", 0.662, 0.255, 0.8605], ["O", 0.114, 0.1209, 0.356], ["Ti", 0.2257, 0.6113, 0.592], ["O", 0.6653, 0.8835, 0.2391], ["Ti", 0.8257, 0.2045, 0.4209], ["Ti", 0.2415, 0.5547, 0.712], ["O", 0.3564, 0.8259, 0.4436], ["Ti", 0.8997, 0.4816, 0.6225], ["O", 0.8014, 0.6538, 0.7696], ["Ti", 0.9375, 0.9914, 0.8133], ["Ti", 0.6364, 0.3137, 0.4317], ["O", 0.4742, 0.8089, 0.8912], ["O", 0.2847, 0.7177, 0.74], ["Ti", 0.5764, 0.453, 0.5655], ["Ti", 0.5817, 0.5553, 0.4387], ["O", 0.5418, 0.851, 0.5874], ["Ti", 0.8025, 0.5266, 0.727], ["O", 0.7874, 0.5532, 0.8804], ["Ti", 0.2116, 0.5656, 0.3006], ["O", 0.9749, 0.8475, 0.3402], ["O", 0.7779, 0.585, 0.303], ["O", 0.9163, 0.6162, 0.6692], ["O", 0.9758, 0.4261, 0.882], ["O", 0.1297, 0.7899, 0.4904], ["O", 0.5319, 0.8134, 0.3436], ["O", 0.0963, 0.4802, 0.659], ["Ti", 0.4663, 0.669, 0.8522], ["Ti", 0.0812, 0.7739, 0.5595], ["O", 0.474, 0.4624, 0.5068], ["O", 0.2035, 0.7618, 0.6168], ["Ti", 0.1269, 0.5321, 0.8407], ["Ti", 0.8172, 0.4175, 0.8608], ["Ti", 0.8428, 0.1057, 0.5512], ["Ti", 0.9206, 0.3244, 0.7354], ["O", 0.2217, 0.3261, 0.4372], ["O", 0.8271, 0.3706, 0.6875], ["O", 0.0063, 0.135, 0.5914], ["O", 0.3787, 0.2669, 0.7367], ["O", 0.878, 0.3149, 0.5825], ["O", 0.207, 0.4067, 0.3142], ["O", 0.6207, 0.4337, 0.7108], ["O", 0.4828, 0.36, 0.6211], ["Ti", 0.6297, 0.1554, 0.796], ["Ti", 0.2093, 0.0981, 0.7307], ["O", 0.776, 0.0282, 0.4161], ["Ti", 0.7687, 0.8706, 0.4427], ["O", 0.5711, 0.3026, 0.5167], ["O", 0.7892, 0.3248, 0.4808], ["O", 0.2202, 0.3018, 0.641], ["O", 0.506, 0.7516, 0.7873], ["O", 0.5025, 0.9777, 0.7997], ["O", 0.0601, 0.5482, 0.2701], ["O", 0.6998, 0.6965, 0.4923], ["O", 0.4942, 0.1244, 0.4322], ["O", 0.6279, 0.6954, 0.8919], ["Ti", 0.4395, 0.7369, 0.4044], ["O", 0.08, 0.5307, 0.4604], ["H", 0.654, 0.5933, 0.2843], ["H", 0.9804, 0.5392, 0.288], ["H", 0.7378, 0.8802, 0.22], ["H", 0.939, 0.8886, 0.3158], ["H", 0.8811, 0.158, 0.8446], ["H", 0.1674, 0.7572, 0.8108], ["H", 0.6754, 0.7801, 0.9115], ["H", 0.4801, 0.8828, 0.8692]]}, "structure_after_r2scan": {"lattice_angstrom": [[11.46, 0.0, 0.0], [-5.73, 9.924, 0.0], [0.0, 0.0, 24.018]], "sites_fractional": [["Mo", 0.1342, 0.7035, 0.0668], ["Se", 0.8007, 0.3717, 0.9963], ["Se", 0.8001, 0.3694, 0.1349], ["Mo", 0.3003, 0.0363, 0.0663], ["Se", 0.9683, 0.7037, 0.9971], ["Se", 0.9673, 0.7032, 0.1361], ["Mo", 0.133, 0.2027, 0.0663], ["Se", 0.8003, 0.8697, 0.9979], ["Se", 0.8015, 0.8707, 0.135], ["Mo", 0.2991, 0.5345, 0.067], ["Se", 0.9669, 0.2037, 0.9968], ["Se", 0.9668, 0.2042, 0.1355], ["Mo", 0.4673, 0.8707, 0.0661], ["Se", 0.1351, 0.5378, 0.9975], ["Se", 0.1331, 0.5358, 0.1358], ["Mo", 0.4664, 0.3692, 0.0669], ["Se", 0.1335, 0.0363, 0.997], ["Se", 0.1341, 0.0365, 0.1355], ["Mo", 0.634, 0.7015, 0.067], ["Se", 0.2999, 0.3691, 0.9972], ["Se", 0.2993, 0.3684, 0.1363], ["Mo", 0.7999, 0.0379, 0.0661], ["Se", 0.4658, 0.7006, 0.9989], ["Se", 0.4672, 0.7027, 0.135], ["Mo", 0.6332, 0.2037, 0.065], ["Se", 0.3001, 0.8697, 0.997], ["Se", 0.3013, 0.8703, 0.1359], ["Mo", 0.801, 0.5373, 0.0664], ["Se", 0.4654, 0.2033, 0.9966], ["Se", 0.4677, 0.2026, 0.1353], ["Mo", 0.968, 0.8696, 0.0664], ["Se", 0.633, 0.5347, 0.9981], ["Se", 0.6341, 0.5354, 0.1362], ["Mo", 0.9675, 0.3705, 0.0658], ["Se", 0.6334, 0.0366, 0.9962], ["Se", 0.6333, 0.0393, 0.1344], ["O", 0.6106, 0.6456, 0.2666], ["O", 0.7279, 0.2495, 0.3843], ["O", 0.6228, 0.6195, 0.5947], ["Ti", 0.0854, 0.3013, 0.6261], ["O", 0.9792, 0.2162, 0.694], ["Ti", 0.47, 0.8459, 0.7458], ["O", 0.8522, 0.965, 0.748], ["O", 0.6719, 0.0744, 0.5436], ["O", 0.721, 0.7172, 0.3934], ["Ti", 0.48, 0.4515, 0.7465], ["O", 0.2536, 0.6401, 0.3709], ["O", 0.1152, 0.6897, 0.8342], ["O", 0.9402, 0.2123, 0.4938], ["O", 0.7495, 0.4357, 0.5879], ["O", 0.5554, 0.5091, 0.812], ["O", 0.361, 0.6173, 0.6465], ["Ti", 0.5393, 0.7493, 0.2724], ["O", 0.4846, 0.3394, 0.4213], ["Ti", 0.8412, 0.648, 0.3659], ["Ti", 0.8921, 0.0066, 0.6768], ["Ti", 0.3468, 0.9814, 0.4552], ["Ti", 0.0013, 0.4025, 0.5136], ["Ti", 0.5764, 0.717, 0.6491], ["O", 0.4549, 0.5711, 0.4101], ["Ti", 0.7801, 0.7641, 0.5619], ["O", 0.1174, 0.0557, 0.7959], ["O", 0.3263, 0.1066, 0.6537], ["Ti", 0.7339, 0.6444, 0.8378], ["O", 0.0878, 0.4492, 0.7695], ["O", 0.7849, 0.8409, 0.6373], ["Ti", 0.1475, 0.6907, 0.4203], ["Ti", 0.1016, 0.9691, 0.3989], ["O", 0.1531, 0.9331, 0.5958], ["O", 0.1455, 0.4163, 0.5601], ["O", 0.5614, 0.614, 0.704], ["Ti", 0.1426, 0.2744, 0.3713], ["O", 0.5762, 0.189, 0.7357], ["O", 0.0724, 0.0402, 0.6815], ["O", 0.4025, 0.9594, 0.5281], ["O", 0.8011, 0.1753, 0.7782], ["O", 0.9317, 0.1033, 0.8638], ["Ti", 0.3397, 0.2732, 0.471], ["O", 0.4353, 0.9425, 0.675], ["O", 0.5981, 0.8717, 0.692], ["Ti", 0.5967, 0.9972, 0.628], ["O", 0.5915, 0.1697, 0.6226], ["O", 0.9553, 0.9094, 0.4436], ["O", 0.2066, 0.9181, 0.7258], ["O", 0.9955, 0.6319, 0.3856], ["O", 0.779, 0.0617, 0.6333], ["O", 0.9106, 0.7249, 0.563], ["Ti", 0.268, 0.9152, 0.6568], ["O", 0.8107, 0.9293, 0.527], ["Ti", 0.1895, 0.1197, 0.6045], ["O", 0.5739, 0.8157, 0.4634], ["O", 0.033, 0.5621, 0.5652], ["O", 0.355, 0.6566, 0.2582], ["O", 0.2066, 0.8824, 0.3957], ["Ti", 0.5084, 0.242, 0.678], ["O", 0.2829, 0.5616, 0.8634], ["O", 0.8562, 0.8275, 0.8503], ["O", 0.2538, 0.0835, 0.4515], ["O", 0.842, 0.431, 0.7884], ["O", 0.7237, 0.4976, 0.4198], ["O", 0.3316, 0.6736, 0.5337], ["O", 0.9831, 0.2696, 0.3801], ["Ti", 0.468, 0.8455, 0.516], ["O", 0.2725, 0.1985, 0.5447], ["Ti", 0.692, 0.252, 0.5547], ["O", 0.3218, 0.4595, 0.7454], ["O", 0.6631, 0.2458, 0.8623], ["O", 0.1287, 0.1133, 0.3563], ["Ti", 0.2312, 0.5997, 0.5925], ["O", 0.6465, 0.9096, 0.2382], ["Ti", 0.8338, 0.1934, 0.4215], ["Ti", 0.2453, 0.5435, 0.7136], ["O", 0.3632, 0.8164, 0.4437], ["Ti", 0.9053, 0.4718, 0.6243], ["O", 0.8091, 0.6499, 0.7693], ["Ti", 0.9377, 0.9861, 0.8157], ["Ti", 0.6444, 0.3045, 0.433], ["O", 0.4684, 0.8408, 0.8922], ["O", 0.2935, 0.7076, 0.7423], ["Ti", 0.5818, 0.4429, 0.5662], ["Ti", 0.5843, 0.5419, 0.4396], ["O", 0.5447, 0.8405, 0.5883], ["Ti", 0.8056, 0.5188, 0.7286], ["O", 0.7856, 0.5492, 0.8805], ["Ti", 0.2153, 0.552, 0.3025], ["O", 0.9724, 0.8407, 0.3427], ["O", 0.7855, 0.5797, 0.3039], ["O", 0.9231, 0.6063, 0.6706], ["O", 0.9777, 0.4224, 0.8802], ["O", 0.1359, 0.7781, 0.4913], ["O", 0.538, 0.8049, 0.3442], ["O", 0.1014, 0.4708, 0.6592], ["Ti", 0.4621, 0.6937, 0.8642], ["Ti", 0.0854, 0.7616, 0.5604], ["O", 0.477, 0.4503, 0.508], ["O", 0.2096, 0.751, 0.6171], ["Ti", 0.1235, 0.5376, 0.8389], ["Ti", 0.8145, 0.411, 0.8641], ["Ti", 0.8472, 0.0944, 0.5521], ["Ti", 0.9238, 0.3128, 0.7365], ["O", 0.2256, 0.3153, 0.4398], ["O", 0.8328, 0.3604, 0.6883], ["O", 0.0097, 0.124, 0.5933], ["O", 0.3794, 0.2525, 0.7359], ["O", 0.8819, 0.303, 0.5832], ["O", 0.2215, 0.3986, 0.3172], ["O", 0.6249, 0.4246, 0.7093], ["O", 0.4856, 0.3473, 0.6206], ["Ti", 0.6367, 0.152, 0.7971], ["Ti", 0.2094, 0.0814, 0.7327], ["O", 0.7826, 0.0171, 0.4172], ["Ti", 0.7728, 0.8581, 0.4437], ["O", 0.5787, 0.295, 0.5174], ["O", 0.7957, 0.3148, 0.4819], ["O", 0.2258, 0.2905, 0.6418], ["O", 0.5138, 0.749, 0.795], ["O", 0.5055, 0.9752, 0.7986], ["O", 0.059, 0.5253, 0.2739], ["O", 0.7026, 0.6832, 0.4939], ["O", 0.5017, 0.1149, 0.4338], ["O", 0.6131, 0.6793, 0.8908], ["Ti", 0.4445, 0.725, 0.4042], ["O", 0.0845, 0.5203, 0.4616], ["H", 0.6759, 0.6169, 0.2793], ["H", 0.9728, 0.5049, 0.2893], ["H", 0.7423, 0.9444, 0.2346], ["H", 0.0017, 0.8536, 0.3045], ["H", 0.9507, 0.1953, 0.8618], ["H", 0.1503, 0.7604, 0.8065], ["H", 0.671, 0.7452, 0.9184], ["H", 0.4792, 0.9089, 0.8646]]}, "definitions": "The barrier for holes is the channel's valence edge less the insulator's, and that for electrons is the insulator's conduction edge less the channel's. By our own rule, the glass's valence edge passes over one filled level for every 20 anions, which in oxides usually puts it 0.2 to 0.7 eV under the highest, and with nitrogen can put it further. Its conduction edge passes over up to as many empty levels that are spread over fewer than ten atoms.", "run_times": ["r²SCAN and HSE06 on the channel in our DFT code, 2 runs (3 to 12 atoms): 10 to 58 s each on 16 vCPUs (AMD EPYC).", "melt, quench and vibrations of the glass with PET-MAD, 6 runs (105 atoms): 1,273 to 3,228 s each on 4 vCPUs (AMD EPYC, Intel Xeon).", "r²SCAN relaxation of the glass in our DFT code, 6 runs (105 atoms): 143 to 1,404 s each on 16 vCPUs (AMD EPYC, Intel Xeon).", "levels of the glass in our DFT code, once with HSE06 and twice with dielectric-dependent PBE0, 6 runs (105 atoms): 282 to 732 s each on 16 vCPUs (AMD EPYC).", "melt and quench of the film with PET-MAD, 16 runs (135 atoms): 877 to 2,241 s each on 4 vCPUs (AMD EPYC, Intel Xeon).", "relaxation of the sheet on the film with PET-MAD and D3, 16 runs (171 atoms): 319 to 635 s each on 4 vCPUs (AMD EPYC, Intel Xeon).", "r²SCAN+rVV10 relaxation of the stack in our DFT code, 16 runs (171 atoms): 70 to 280 s each on 16 vCPUs (AMD EPYC, Intel Xeon)."]}